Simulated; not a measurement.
{"title": "Selective deposition: binding and first reactions of Hf(NMe₂)₄ [tetrakis(dimethylamido)hafnium] on W(110), with half a layer of O in threefold hollows (2×1)", "notation": "A star marks what is bound to the surface. NMe₂ is dimethylamido.", "series": [{"series": "Selective deposition: Hf(NMe₂)₄ [tetrakis(dimethylamido)hafnium] on each surface", "what_changes": "the surface"}, {"series": "Selective deposition: each precursor on W(110), with half a layer of O in threefold hollows (2×1)", "what_changes": "the precursor"}], "method": {"slab": "The slab was cut from the bulk crystal, with 4 atomic layers. The lowest 2 are held at the bulk's places. For this record DFT relaxed all but the 32 held atoms of the slab's 72 (W₆₄O₈), in a periodic cell of 10.95 by 10.95 Å at 109° (1.13 nm²) that is 30 Å high.", "dft": "Plane-wave PAW DFT, with a cutoff of 540 eV (around which the plane waves fade out), a 3×3 mesh of k-points centred on Γ, Gaussian smearing of 0.2 eV and a dipole correction. Each gas is one molecule in a box, at the same cutoff. Structures were converged on r²SCAN+rVV10's own forces, to 0.03 eV/Å unless a doubt says otherwise, by our optimiser, in which a learned potential only chooses the next point. Each energy is then a single point with a search for lower electronic states, magnetic ones included. The values in optB88-vdW, rev-vdW-DF2 and RPBE are such single points on r²SCAN+rVV10's structures, and not those methods' own minima or saddles. RPBE has no dispersion term, so can put a state that dispersion binds, as it does a large adsorbed molecule, far too high.", "search_for_poses": "Poses of the whole molecule were proposed by the learned potential PET-MAD-S 1.6.0 and another learned potential, from 240 starts and by brief heating. DFT relaxed 5 of the lowest. The bound state is the lowest that stayed whole, of those and of the reactions' own starts, and a lower one may exist.", "search_for_reactions": "The sorts of reaction were chosen by rule, from the molecule's groups and the face's sites. Each was searched with the potential PET-MAD (PET-MAD-S 1.6, learned from r²SCAN without spin), with D3(BJ) added, from many docked starts at a few sites of each kind and from the lowest poses, by climbing from half-made bonds and by driving them. DFT followed the likeliest paths of the likeliest sorts, going by their tops and by how firmly their products are held. A product is its own path's, and a lower one may lie at another site. A saddle has a negative curvature in DFT, and was followed down on both sides. No barrier was searched for between the gas, the bound state and a path's own start. A lower path, or another reaction altogether, may exist.", "warnings": "The optimiser's points go through the program's interface for dynamics, which can warn of a trajectory's energy whenever the search jumps to an unrelated structure. A real change of electronic state at a given structure shows against its single point, and is then listed as a doubt.", "states": "All of these are r²SCAN+rVV10's, unless a key names another method. An atom's number is its place in the cell, and a bonded neighbour is any atom within about 1.3 times the sum of the covalent radii, which at a saddle can be a mere contact. Energies count from the surface before the step, with any arriving gas far away. An imaginary wavenumber is from DFT's curvature along a direction that the optimiser's model gave, so its size is a lower limit. Where a molecule has no bound empty level, its LUMO is a state of its box. The dipole is the whole cell's, and is positive where its positive end is on top. Positions are those of the molecule and the atoms that hold it, with the vacuum along +z."}, "known_errors": ["This method's transition states missed our check against measurements: r²SCAN+rVV10 put 18 of 19, mostly of small molecules on silicon and metals, lower against the gas than experiments do, and was off by 0.38 eV on average (76% of their mean size, or 3.7 decades in a rate at 250 °C), and rev-vdW-DF2 by 0.30 eV (59%). A second check judged r²SCAN+rVV10's mean errors by pass marks that we fixed beforehand. Its measurements are mostly of small molecules, and its desorptions mostly of weakly bound ones, near 200 K. The 55 free-energy barriers to desorption from metals were 22% off, mostly too high, which passes, but is no better than guessing one value for all (rev-vdW-DF2 was 30% off, mostly too low, and misses). Without Au and Ag r²SCAN+rVV10's error is 32%, which would miss. The 31 on bare oxides and graphite were 18% off, which passes (rev-vdW-DF2 was 29% off, and misses). The 20 prefactors of desorption were 1.5 decades off, mostly too high, which only just passes, but is no better than guessing one value for all. The 16 free-energy barriers to a first reaction on metals were 26% off, mostly too low, which misses (rev-vdW-DF2 was 26% off, mostly too low, and misses). The 14 free-energy barriers to a layer's decomposition on metals were 51% off, mostly too high, which misses, and is no better than guessing one value for all (rev-vdW-DF2 was 50% off, and misses). The worst was four times too high, in a perfect layer that left its fragments no free site, and 3 more layers gave no value. The 10 chances that a precursor reacts at a collision were 4.2 decades off, too high in 8, which misses, and is no better than guessing one value for all (rev-vdW-DF2 was 4.0 decades off, too high in 8, and misses). About half of those references are our estimates from the dose that saturates a face, whereas the calculation is for its best site. The 12 chances that H₂ or CH₄ reacts at a collision with a metal were 1.6 decades off, too high in 12, which passes (rev-vdW-DF2 was 1.0 decades off, too high in 10, and passes). The 43 full layers' densities were 27% off, which misses. On metals the outcome was right for 42 of 43 molecules that react on heating, and 18 of 27 that leave whole, which misses. Another 5 of its slowest cases hadn't ended. No rate was checked for a precursor of Mo, Ru or Hf, on a native oxide, or for any precursor on a layer.", "In r²SCAN+rVV10, 39 bound states moved by 0.02 eV on average (1% of the binding), and by 0.2 eV at most. The tops of 34 fastest reactions moved by 0.11 eV (11% of the barrier): four were lower by 0.1 to 0.5 eV, and three were higher, the worst by 0.8 and 1.2 eV. Once a slower reaction's top fell by 0.5 eV, which made it the fastest. Both searches share their potentials and their rules for sites, so they can miss the same path.", "Outside the rates, energies are electronic ones, extrapolated to no smearing, with no zero-point, thermal or entropy terms and no spin–orbit coupling. They hold for this slab and coverage, and the slab's size wasn't varied for this case.", "The face is one ideal slab, without steps, defects or impurities other than any that its description names, and it carries one such molecule in each cell.", "These are calculated steps on ideal slabs, and no forecast of whether or where a film grows, even where the methods agree. A rule that we built on such steps called 22 of 50 published cases of selective deposition rightly (44%), where always saying “no selectivity” gets 25."], "doubts": ["Some of these results are doubtful; see the notes after them."], "binding": {"value": {"quantity": "adsorption energy, which is negative where it binds. With its sign turned it's the barrier to desorption, if none lies in the way of adsorption", "eV": {"r²SCAN+rVV10": -3.06, "optB88-vdW": -2.71, "rev-vdW-DF2": -2.46, "RPBE": 0.96}, "agreement": "The slab's 3 methods with dispersion agree on the sign, and span 0.60 eV, or 20% of r²SCAN+rVV10's value. RPBE, without dispersion, has the opposite sign to r²SCAN+rVV10."}, "relaxed_poses_above_the_lowest_in_r²SCAN+rVV10_eV": "0.00 (it reacted), 0.23, 0.23, 0.66, 0.77. These are the relaxations' own energies, before any search for a lower magnetic state.", "held_by": "2 bonds between its Hf and the face's O, 3 bonds between its N and the face's W and 2 bonds between its Hf and the face's W", "shortest_distances_Å": {"its Hf to the face's O": 2.2, "its N to the face's W": 2.3, "its Hf to the face's W": 3.13}, "its_most_stretched_bond": "Hf–N, by 21%", "states": {"the surface alone": {"bonded_neighbours_Å": {"O71": "W59 2.04, W63 2.04, W64 2.07", "O72": "W60 2.04, W64 2.05, W61 2.07"}, "bader_charges_e": {"O71": -1.14, "O72": -1.14}, "work_function_eV": 5.13, "dipole_e_Å": 0.0}, "the free molecule": {"bonded_neighbours_Å": {"Hf73": "N75 2.03, N93 2.03, N102 2.04, N84 2.04"}, "bader_charges_e": {"Hf73": 2.4}, "homo_lumo_gap_eV": {"r²SCAN+rVV10": 4.44}}, "the bound molecule": {"bonded_neighbours_Å": {"O71": "W63 2.10, W59 2.12, W64 2.17, Hf73 2.25", "O72": "W64 2.06, W61 2.07, W60 2.24, Hf73 2.20", "Hf73": "N75 2.05, N84 2.05, N93 2.26, N102 2.47, O72 2.20, O71 2.25, W64 3.13, W60 3.48"}, "bader_charges_e": {"O71": -1.26, "O72": -1.26, "Hf73": 2.52, "sum over the atoms from the gas": 0.28}, "work_function_eV": 3.57, "dipole_e_Å": 0.96}}, "vibrations": {"method": "r²SCAN+rVV10, harmonic, with imaginary wavenumbers written as negative", "moving_atoms": "C8H24HfN4O4", "zero_point_energy_less_the_reactants_eV": 0.18, "wavenumbers_per_cm": [3106, 3103, 3101, 3090, 3084, 3077, 3075, 3073, 3047, 3029, 3026, 3024, 2993, 2986, 2972, 2972, 2970, 2969, 2966, 2944, 2941, 2935, 2932, 2925, 1508, 1507, 1505, 1498, 1495, 1490, 1489, 1486, 1483, 1480, 1475, 1473, 1469, 1459, 1455, 1455, 1454, 1445, 1444, 1432, 1427, 1424, 1420, 1410, 1266, 1265, 1220, 1204, 1162, 1153, 1151, 1149, 1140, 1135, 1113, 1110, 1104, 1096, 1094, 1092, 1072, 1070, 1026, 1014, 974, 959, 894, 865, 606, 569, 553, 544, 533, 525, 491, 488, 474, 446, 429, 416, 408, 403, 398, 393, 387, 373, 370, 368, 361, 341, 340, 322, 307, 300, 288, 281, 267, 266, 263, 257, 244, 231, 221, 214, 194, 190, 176, 169, 154, 133, 129, 113, 107, 102, 84, 74, 64, 50, 33]}, "positions_Å": "W52 4.42 2.63 12.76; W59 -0.14 0.06 12.63; W60 -1.07 2.58 12.89; W61 0.93 5.17 12.68; W63 2.71 -0.03 12.70; W64 1.87 2.60 12.73; O71 1.30 0.90 13.94; O72 0.59 3.60 13.99; Hf73 0.96 2.26 15.70; C74 0.39 3.45 18.53; N75 0.80 3.68 17.15; C76 0.86 5.12 16.91; H77 1.16 3.78 19.25; H78 -0.52 4.01 18.76; H79 0.18 2.40 18.71; H80 -0.09 5.60 17.18; H81 1.05 5.34 15.86; H82 1.65 5.59 17.51; C83 0.77 -0.75 16.56; N84 1.16 0.61 16.89; C85 1.91 0.60 18.13; H86 0.06 -1.15 17.30; H87 0.30 -0.82 15.58; H88 1.64 -1.42 16.54; H89 2.26 1.60 18.40; H90 2.79 -0.06 18.06; H91 1.29 0.23 18.97; C92 -1.87 3.47 15.76; N93 -1.23 2.27 15.16; C94 -1.90 1.11 15.78; H95 -1.81 3.42 16.86; H96 -2.93 3.51 15.48; H97 -1.38 4.38 15.43; H98 -1.67 1.08 16.85; H99 -2.99 1.17 15.66; H100 -1.57 0.17 15.33; C101 3.55 4.01 15.50; N102 3.23 2.72 14.84; C103 3.94 1.68 15.63; H104 3.01 4.84 15.01; H105 3.24 4.00 16.55; H106 4.62 4.22 15.46; H107 3.64 0.67 15.33; H108 5.03 1.77 15.53; H109 3.71 1.80 16.70"}, "reactions": [{"sort": "scission of its Hf–NMe₂ bond", "equation": "Hf(NMe₂)₄ → Hf(NMe₂)₃* + NMe₂*", "reacting_bonds": {"where_the_path's_search_began": "with only the ligand brought to a W atom bonded to two O and ten W", "bonds_to_break": ["Hf73–N93"], "pairs_that_the_search_drew_together": ["N93–W54"]}, "outcome": "No barrier was found along this path. DFT followed it downhill to the reacted state. It starts 3.06 eV below the reactants apart, with the gas's nearest atom 2.2 Å from one of the surface's. That took a rough scan of the bonds' lengths out of a shallow minimum, which rose by no more than 0.05 eV.", "values": [{"quantity": "reaction energy with all the products on the surface, from the reactants apart", "eV": {"r²SCAN+rVV10": -3.28, "optB88-vdW": -2.83, "rev-vdW-DF2": -2.67, "RPBE": 0.95}, "agreement": "The slab's 3 methods with dispersion agree on the sign, and span 0.61 eV, or 19% of r²SCAN+rVV10's value. RPBE, without dispersion, has the opposite sign to r²SCAN+rVV10."}], "states": [{"state": "the path's start", "is": "a minimum", "energy_eV": -3.06, "lengths_Å": {"Hf73–N93": 2.47, "N93–W54": 2.52}, "bonded_neighbours_Å": {"W54": "O66 2.06, O65 2.17, N93 2.52, 10 W at 2.55 to 3.24, Hf73 3.12", "Hf73": "N84 2.04, N75 2.05, N102 2.26, N93 2.47, O66 2.20, O65 2.25, W54 3.12, W50 3.48", "N93": "C94 1.48, C92 1.49, W58 2.39, W54 2.52, Hf73 2.47"}, "bader_charges_e": {"W54": 0.63, "Hf73": 2.52, "N93": -1.22, "sum over the atoms from the gas": 0.28}, "work_function_eV": 3.57, "dipole_e_Å": 0.97, "other_bonds_since_the_reactants": "W50–Hf73, W50–N102, W54–Hf73, W58–N93, O65–Hf73 and O66–Hf73 formed"}, {"state": "the path's end", "is": "a minimum", "energy_eV": -3.28, "lengths_Å": {"Hf73–N93": 3.65, "N93–W54": 2.26}, "bonded_neighbours_Å": {"W54": "O66 2.05, O65 2.16, N93 2.26, 10 W at 2.59 to 3.25, Hf73 3.37", "Hf73": "N75 2.05, N84 2.06, N102 2.19, O65 2.16, O66 2.32, C101 2.67, W50 3.01, W49 3.19, W54 3.37", "N93": "C94 1.46, C92 1.48, W58 2.13, W54 2.26"}, "bader_charges_e": {"W54": 0.8, "Hf73": 2.4, "N93": -1.17, "sum over the atoms from the gas": 0.27}, "work_function_eV": 3.53, "dipole_e_Å": 0.99, "other_bonds_since_the_reactants": "W49–Hf73, W50–Hf73, W50–N102, W54–Hf73, W58–N93, O65–Hf73 and O66–Hf73 formed"}], "positions_Å": {"the path's end": "W50 2.59 7.78 12.78; W54 5.55 7.74 12.83; W58 8.14 7.79 12.75; Hf73 3.63 6.84 15.45; C74 4.71 4.44 16.63; N75 3.40 4.98 16.27; C76 2.41 3.96 16.54; H77 4.76 4.19 17.70; H78 4.94 3.53 16.06; H79 5.51 5.15 16.43; H80 2.61 3.05 15.96; H81 1.40 4.28 16.28; H82 2.41 3.68 17.60; C83 4.29 9.42 17.18; N84 4.22 7.97 17.06; C85 4.46 7.39 18.37; H86 5.22 9.74 17.66; H87 4.22 9.90 16.20; H88 3.47 9.80 17.81; H89 4.35 6.30 18.36; H90 3.76 7.79 19.12; H91 5.48 7.62 18.73; C92 7.37 6.88 15.53; N93 7.00 7.92 14.55; C94 7.04 9.17 15.32; H95 7.28 5.87 15.10; H96 6.72 6.96 16.41; H97 8.41 7.02 15.84; H98 6.53 10.00 14.79; H99 6.47 9.05 16.24; H100 8.06 9.47 15.55; C101 0.99 6.91 15.85; N102 1.74 7.87 15.03; C103 1.50 9.20 15.62; H104 1.06 5.91 15.45; H105 1.37 6.93 16.89; H106 -0.08 7.15 15.89; H107 1.60 9.15 16.71; H108 2.21 9.93 15.25; H109 0.48 9.54 15.39"}}, {"sort": "scission of one of its C–H bonds on the face's metal atoms", "equation": "Hf(NMe₂)₄ → C₈H₂₃HfN₄* + H*, by C–H scission, on the face's metal atoms", "reacting_bonds": {"where_the_path's_search_began": "at a C bonded to three H and one N, with the molecule's H brought to a W atom bonded to one O and ten W, and its C to a W atom bonded to two O and ten W", "bonds_to_break": ["C76–H80"], "pairs_that_the_search_drew_together": ["H80–W58", "C76–W53"]}, "outcome": "One saddle was found on the path.", "values": [{"quantity": "barrier, from the bound molecule to the highest saddle", "eV": {"r²SCAN+rVV10": 0.66, "optB88-vdW": 0.54, "rev-vdW-DF2": 0.56, "RPBE": 0.23}, "agreement": "The slab's 3 methods with dispersion span 0.12 eV, or 18% of r²SCAN+rVV10's value."}, {"quantity": "energy of the highest saddle, from the reactants apart", "eV": {"r²SCAN+rVV10": -2.4, "optB88-vdW": -2.17, "rev-vdW-DF2": -1.9, "RPBE": 1.19}, "agreement": "The slab's 3 methods with dispersion agree on the sign, and span 0.50 eV, or 21% of r²SCAN+rVV10's value. RPBE, without dispersion, has the opposite sign to r²SCAN+rVV10."}, {"quantity": "reaction energy with all the products on the surface, from the reactants apart", "eV": {"r²SCAN+rVV10": -2.67, "optB88-vdW": -2.46, "rev-vdW-DF2": -2.18, "RPBE": 0.86}, "agreement": "The slab's 3 methods with dispersion agree on the sign, and span 0.49 eV, or 18% of r²SCAN+rVV10's value. RPBE, without dispersion, has the opposite sign to r²SCAN+rVV10."}], "notes": ["In the potential, 1 of the 30 paths that were found reached the product with no saddle."], "states": [{"state": "the saddle", "is": "a saddle", "energy_eV": -2.4, "lengths_Å": {"C76–H80": 1.38, "H80–W58": 2.12, "C76–W53": 3.8}, "imaginary_wavenumber_per_cm": 363, "bonded_neighbours_Å": {"W53": "O65 2.07, O68 2.08, 10 W at 2.63 to 3.21, Hf73 3.35", "W58": "O70 2.05, H80 2.12, 10 W at 2.62 to 3.19", "C76": "H82 1.09, H81 1.09, H80 1.38, N75 1.35", "H80": "C76 1.38, W54 2.05, W58 2.12"}, "bader_charges_e": {"W53": 0.54, "W58": 0.48, "C76": 0.52, "H80": -0.21, "sum over the atoms from the gas": 0.37}, "work_function_eV": 3.7, "dipole_e_Å": 0.88, "other_bonds_since_the_reactants": "W52–Hf73, W52–N84, W53–Hf73, W54–H80, O65–Hf73 and O68–Hf73 formed"}, {"state": "the path's end", "is": "a minimum", "energy_eV": -2.67, "lengths_Å": {"C76–H80": 2.55, "H80–W58": 1.87, "C76–W53": 4.05}, "bonded_neighbours_Å": {"W53": "O65 2.07, O68 2.09, 10 W at 2.63 to 3.22, Hf73 3.34", "W58": "H80 1.87, O70 2.07, 10 W at 2.66 to 3.19", "C76": "H82 1.09, H81 1.09, N75 1.28", "H80": "W58 1.87, W54 2.05, W59 2.11"}, "bader_charges_e": {"W53": 0.52, "W58": 0.56, "C76": 0.72, "H80": -0.45, "sum over the atoms from the gas": 0.36}, "work_function_eV": 3.44, "dipole_e_Å": 1.04, "other_bonds_since_the_reactants": "W52–Hf73, W52–N84, W53–Hf73, W54–H80, W59–H80, O65–Hf73 and O68–Hf73 formed"}]}], "other_sorts_that_were_searched": [{"sort": "scission of one of its C–H bonds at the face's O", "equation": "Hf(NMe₂)₄ → C₈H₂₃HfN₄* + H*, by C–H scission, with the H going to the face's O", "outcome": "The potential ranked it behind those above, so DFT didn't follow it."}], "rates": {"about": "Rates are by transition-state theory, from each named method's energies on r²SCAN+rVV10's structures, with a value for each temperature. The spread is the range of the methods' logarithms. rev-vdW-DF2 and optB88-vdW are close kin, so their agreement shows little. Gases are ideal, with their translation, rigid rotation, symmetry number and spin. Calculated vibrations are r²SCAN+rVV10's harmonic ones, of the whole molecule and of the surface's light atoms that it engages. A small imaginary one counts as real, and any under 50 cm⁻¹ is raised to that. Estimated vibrations come from a rule of ours, which turns a gas's rigid motions into soft vibrations and is fitted to calculated ones, so their prefactors are only typical ones. On 919 calculated states, most of them outside that fit, it misses the free energy's thermal part by 12% on average (about 13-fold in a rate at 280 °C), and by far more with bulky ligands, so it's shifted to match a like calculated state where there is one. Every site is taken to cover 0.2 nm², to match the calculated one, to ignore its neighbours and to trap each molecule that strikes it while it's empty. Desorption follows from that by detailed balance. “At once” marks a constant over kT/h, about 10¹³ s⁻¹, where this theory fails and no spread is given. A reaction's rate is how fast an unreacted site is converted for good, if that were its only reaction. A product can fall back until its by-product leaves, or until a further step uses it up, which is assumed to take a second. Only the time that a site spends unreacted is counted, so a rate can exceed that step's. A reaction with no barrier, whose product lies below the bound molecule, is taken straight from the gas, with no wait as that molecule, so its rate is an upper limit. An H atom that splits off an arriving molecule on a metal is assumed not to return. The rate includes the wait for a molecule, so it can't exceed the collisions, and methods that all reach that limit may still differ on the barrier. Tunnelling, other conformers and a weakly bound molecule's free gliding are left out, so the spread isn't the whole error. These are single steps on an ideal face, and not rates of growth.", "celsius": [150, 250, 350, 450], "gas_pressure_Pa": 10, "log10_collisions_with_a_site_per_second": [4.1, 4.1, 4.0, 4.0], "the_whole_molecule": {"vibrations": "calculated", "entropy_of_adsorption_J_per_mol_K_at_250_C_and_1_bar": -310, "desorption": {"log10_prefactor_per_second_at_250_C": 24.1, "arrhenius_activation_energy_eV_at_250_C": {"r²SCAN+rVV10": 2.9, "rev-vdW-DF2": 2.31, "optB88-vdW": 2.56}, "log10_rate_constant_per_second": {"r²SCAN+rVV10": [-10.5, -3.9, 0.6, 3.8], "rev-vdW-DF2": [-3.4, 1.8, 5.4, 7.9], "optB88-vdW": [-6.4, -0.6, 3.4, 6.2], "spread": [7.1, 5.7, 4.8, 4.1]}}, "log10_share_of_sites_taken_if_it_did_not_react": {"r²SCAN+rVV10": [0.0, 0.0, 0.0, -0.2], "rev-vdW-DF2": [0.0, 0.0, -1.4, -3.9], "optB88-vdW": [0.0, 0.0, -0.1, -2.2], "spread": [0.0, 0.0, 1.4, 3.7]}}, "reactions": [{"equation": "Hf(NMe₂)₄ → Hf(NMe₂)₃* + NMe₂*", "note": "No barrier was found on the path to its product. By r²SCAN+rVV10 at 450 °C its product mostly falls back, so its rate rests on the assumed further step, and would be higher if that is quicker.", "vibrations": "calculated", "log10_rate_of_first_reaching_its_product_per_site_per_second": {"r²SCAN+rVV10": [4.1, 4.1, 4.0, 4.0], "rev-vdW-DF2": [4.1, 4.1, 4.0, 4.0], "optB88-vdW": [4.1, 4.1, 4.0, 4.0], "spread": [0.0, 0.0, 0.0, 0.0]}, "log10_rate_per_site_per_second_if_it_were_the_only_reaction": {"r²SCAN+rVV10": [4.1, 4.1, 4.0, 1.8], "rev-vdW-DF2": [4.1, 3.9, 0.4, -2.5], "optB88-vdW": [4.1, 4.1, 1.7, -1.3], "spread": [0.0, 0.2, 3.6, 4.3]}}, {"equation": "Hf(NMe₂)₄ → C₈H₂₃HfN₄* + H*, by C–H scission, on the face's metal atoms", "note": "By r²SCAN+rVV10 at 150 °C its H could return within a second, so its rate holds only if that H is carried off.", "vibrations": "calculated and estimated", "over_its_transition_state_from_the_bound_molecule": {"log10_prefactor_per_second_at_250_C": 13.1, "arrhenius_activation_energy_eV_at_250_C": {"r²SCAN+rVV10": 0.64, "rev-vdW-DF2": 0.55, "optB88-vdW": 0.53}, "log10_rate_constant_per_second": {"r²SCAN+rVV10": [5.4, 6.9, 7.9, 8.6], "rev-vdW-DF2": [6.6, 7.8, 8.7, 9.3], "optB88-vdW": [6.8, 8.0, 8.8, 9.4], "spread": [1.4, 1.1, 0.9, 0.8]}}, "log10_reverse_rate_constant_per_second": {"r²SCAN+rVV10": [9.4, 10.1, 10.6, 11.0], "rev-vdW-DF2": [9.4, 10.1, 10.6, 11.0], "optB88-vdW": [9.3, 10.0, 10.5, 10.9], "spread": [0.1, 0.1, 0.1, 0.1]}, "log10_chance_that_a_colliding_molecule_reacts_before_it_leaves": {"r²SCAN+rVV10": [0.0, 0.0, 0.0, 0.0], "rev-vdW-DF2": [0.0, 0.0, 0.0, 0.0], "optB88-vdW": [0.0, 0.0, 0.0, 0.0], "spread": [0.0, 0.0, 0.0, 0.0]}, "log10_rate_per_site_per_second_if_it_were_the_only_reaction": {"r²SCAN+rVV10": [4.1, 4.1, 4.0, 4.0], "rev-vdW-DF2": [4.1, 4.1, 4.0, 4.0], "optB88-vdW": [4.1, 4.1, 4.0, 4.0], "spread": [0.0, 0.0, 0.0, 0.0]}}]}, "notes_on_the_results": {"doubts": ["The bound molecule has a bond far longer than in the gas (Hf–N, by 21%), so it's only loosely called whole."]}, "run_times": ["placing of the adsorbate's starts, by geometry alone: 7 s on 4 vCPUs (AMD EPYC).", "relaxations with a learned potential, and not DFT, 2 runs (109 atoms): 6 to 54 s each on one shared H100.", "anneals by molecular dynamics, and relaxations with a learned potential, and not DFT, 3 runs (109 atoms): 44 to 79 s each on one shared H100.", "search for poses with the learned potential PET-MAD-S 1.6.0 and D3 (109 atoms): 1,226 s on 16 vCPUs (Intel Xeon).", "r²SCAN+rVV10 relaxation, with the learned potential PET-MAD choosing the steps, 12 runs (72 to 109 atoms): 177 to 1,959 s each on 16 vCPUs (AMD EPYC, Intel Xeon).", "r²SCAN+rVV10 single point, with a search for lower electronic states, 15 runs (72 to 109 atoms): 632 to 3,951 s each on 16 vCPUs (AMD EPYC, Intel Xeon).", "r²SCAN+rVV10 relaxation of a molecule in the DFT code, with the learned potential PET-MAD choosing the steps (37 atoms): 101 s on 16 vCPUs (AMD EPYC).", "r²SCAN+rVV10 single point of a molecule in the DFT code, with a search for lower electronic states (37 atoms): 54 s on 16 vCPUs (AMD EPYC).", "search for the step's paths with the learned potential PET-MAD and D3(BJ), 3 runs (109 atoms): 2,909 to 3,411 s each on 16 vCPUs (AMD EPYC, Intel Xeon).", "r²SCAN+rVV10 search for saddles and their ends in the DFT code, with the learned potential PET-MAD choosing the steps, 3 runs (109 atoms): 688 to 3,325 s each on 32 vCPUs (AMD EPYC, Intel Xeon).", "rev-vdW-DF2 single point of a molecule in the DFT code, with a search for lower electronic states (37 atoms): 31 s on 16 vCPUs (AMD EPYC).", "optB88-vdW single point of a molecule in the DFT code, with a search for lower electronic states (37 atoms): 23 s on 16 vCPUs (AMD EPYC).", "RPBE single point of a molecule in the DFT code, with a search for lower electronic states (37 atoms): 22 s on 16 vCPUs (AMD EPYC).", "rev-vdW-DF2 single point, with a search for lower electronic states, 2 runs (72 to 109 atoms): 493 to 1,011 s each on 16 vCPUs (Intel Xeon).", "optB88-vdW single point, with a search for lower electronic states, 2 runs (72 to 109 atoms): 493 to 964 s each on 16 vCPUs (AMD EPYC, Intel Xeon).", "RPBE single point, with a search for lower electronic states, 2 runs (72 to 109 atoms): 970 to 1,262 s each on 16 vCPUs (Intel Xeon).", "rev-vdW-DF2 single points on 2 structures in the DFT code, with a search for lower electronic states (109 atoms): 1,391 s on 16 vCPUs (Intel Xeon).", "optB88-vdW single points on 2 structures in the DFT code, with a search for lower electronic states (109 atoms): 1,291 s on 16 vCPUs (Intel Xeon).", "RPBE single points on 2 structures in the DFT code, with a search for lower electronic states (109 atoms): 1,232 s on 16 vCPUs (AMD EPYC).", "rev-vdW-DF2 single points on 3 structures in the DFT code, with a search for lower electronic states (109 atoms): 1,792 s on 16 vCPUs (Intel Xeon).", "optB88-vdW single points on 3 structures in the DFT code, with a search for lower electronic states (109 atoms): 5,861 s on 16 vCPUs (Intel Xeon).", "RPBE single points on 3 structures in the DFT code, with a search for lower electronic states (109 atoms): 4,313 s on 16 vCPUs (Intel Xeon).", "r²SCAN+rVV10 force constants by finite differences in the DFT code, 9 runs (37 to 109 atoms): 1,042 to 8,455 s each on 16 vCPUs (AMD EPYC, Intel Xeon)."]}